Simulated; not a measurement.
{"formula": "NaBa2Cu3O6", "space_group": "Fmmm", "property": "orbital make-up of the electronic states", "method": {"name": "r²SCAN, with Löwdin's projections of the states", "program": "our DFT code", "known_error": "In our tests on 61 crystals, our DFT code and VASP agreed within 0.05 eV on a centre and 1 point on a share nine times in ten, but another choice of orbitals often changes a share by 10 to 60% of itself, and typically moves a centre by 0.1 eV, or by 0.3 for an early metal's d and 0.7 for a metal's p."}, "notes": ["Our DFT code projects the states on free atoms' orbitals, made orthogonal by Löwdin's method, and our own script averages over energy, so counts and shares are approximate.", "A shell's centre is the mean energy of the middle 80% of its filled states, over all its element's atoms, and its marks are the means around their 10% and 90% points. Its count includes its share of the bonds, so a formally empty shell has one too.", "What a shell has below the lowest energy that is counted, as in the 2s bands of N, O and F, is left out, so its count can be short.", "Energies are from the valence-band top, and states are counted down to −12 eV, or −17 for Ba 5p. A shell may have gaps between its marks, so its centre is a mean and needn't be a level. Weight in a distant band can pull a mark far out, and the centre too.", "The shares of the highest filled and the lowest empty state are means over any states that are degenerate with them. Those within 0.3 eV can differ, since a flatter band nearby can outweigh that state.", "The rest of the states lies in shells that aren't named, such as most elements' outer s, or in no orbital, as between the atoms. Most metals' empty p shells aren't projected on, so their neighbours' counts and shares take in part of that weight.", "The empty d shell of Ba is projected on for the shares, and not for the counts.", "The d shell of Ba is wide enough to take in part of the neighbours' states, so its weight in the filled states can be too high.", "These states are calculated without spin–orbit coupling, which would split Ba 5p.", "The remaining notes are on the crystal's structure and ground state.", "r²SCAN can choose the wrong magnetic order, or give one to a crystal that really has none."], "caution": "The crystal's structure or ground state is in some doubt; see the notes after the results.", "values": {"filled_shells": {"Ba 5p": {"electrons_per_atom": 5.9, "centre_eV": -11.81, "lower_mark_eV": -12.1, "upper_mark_eV": -10.8}, "Cu 3d": {"electrons_per_atom": 9.2, "centre_eV": -3.41, "lower_mark_eV": -5.6, "upper_mark_eV": -1.5}, "O 2p": {"electrons_per_atom": 5.2, "centre_eV": -3.11, "lower_mark_eV": -5.6, "upper_mark_eV": -1.1}}, "shares_within_0.3_eV_of_the_valence_band_top_percent": {"O 2p": 60, "Cu 3d": 33, "Ba 5d": 3, "the rest": 4}, "shares_within_0.3_eV_of_the_conduction_band_bottom_percent": {"O 2p": 56, "Cu 3d": 35, "Ba 5d": 4, "the rest": 6}, "shares_of_the_highest_filled_state_percent": {"O 2p": 60, "Cu 3d": 33, "Ba 5d": 2, "the rest": 5}, "shares_of_the_lowest_empty_state_percent": {"O 2p": 51, "Cu 3d": 37, "Ba 5d": 2, "the rest": 9}}, "structure": {"cell": {"a": 8.404, "b": 11.4, "c": 14.388}, "sites": [["Na", "8i", 0, 0, 0.1696], ["Ba", "8f", 0.25, 0.25, 0.25], ["Ba", "8h", 0, 0.2684, 0], ["Cu", "8g", 0.1906, 0, 0], ["Cu", "16n", 0.1514, 0, 0.3513], ["O", "16m", 0, 0.1166, 0.311], ["O", "32p", 0.2016, 0.1111, 0.0921]], "relaxed_in": "r²SCAN", "starting_structure": "a measured one from the Crystallography Open Database"}, "ground_state": {"method": "r²SCAN", "program": "our DFT code", "energy_above_hull_meV_per_atom": 0, "magnetic_order": "antiferromagnetic"}, "notes_on_the_results": {"notes": ["The highest energy at which Ba 5p holds most of the states is −11.48 eV, and the next band begins 5.05 eV above that.", "The remaining notes are on the crystal's structure and ground state.", "Without a U, the gap in r²SCAN of a compound with moments on an open d shell can be several times too narrow."]}, "run_times": {"this_property": ["Our DFT code, r²SCAN single point with density of states, 2 runs (48 atoms, 48 k-points, 320-point k-mesh for the density of states, spin-polarised): 3.4 min each on 16 vCPUs (AMD EPYC).", "Of these, the runs added for the analysis of the shells (methods run: r²SCAN) used 55 vCPU-minutes.", "Of these, the runs added for the analysis of the band edges (methods run: r²SCAN) used 54 vCPU-minutes.", "A calculation may also rest on runs that weren't added for it."]}}